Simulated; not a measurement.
{"formula": "In3GaO6", "space_group": "R-3", "property": "vacancy", "of": {"defect": "Ga vacancy", "site": ["Ga", "3a", 0, 0, 0], "charge": 0}, "method": {"name": "r²SCAN supercell, relaxed in a fixed cell", "program": "dft", "known_error": "In 25 pure metals the vacancy's energy was 0.3 eV from the measured one on average and up to 1.1 eV off, and five vacancies other than O's in compounds with a gap were 0.2 to 1.1 eV too low; no alloy or metallic compound was checked, and of magnetic compounds only two oxides, whose O vacancies were 0.3 and 0.9 eV too high."}, "notes": ["It is in a supercell of 80 atoms that repeats every 10.6 Å.", "In the compound the chemical potential of Ga is at most its element's, and wherever it is lower, the vacancy costs less by as much.", "Only the neutral defect was calculated, though in a crystal with a gap a charged one may cost less.", "An element's sites are numbered in the order in which the structure lists them.", "The remaining notes are on the crystal's structure and ground state.", "The gap of an oxide of Zn, Cd, In or tetravalent Sn in r²SCAN is often half the real one."], "structure": {"cell": {"a": 8.94, "c": 10.578}, "sites": [["In", "18f", 0.0426, 0.2667, 0.2067], ["Ga", "3a", 0, 0, 0], ["Ga", "3b", 0, 0, 0.5], ["O", "18f", 0.0241, 0.2036, 0.4026], ["O", "18f", 0.0268, 0.185, 0.883]], "relaxed_in": "r²SCAN", "starting_structure": "a calculated one from the Alexandria database"}, "values": {"formation_energy_with_its_atom_put_in_its_element_eV": 9.81, "the_same_with_no_atom_moved_eV": 11.09, "element_as": "α-Ga (space group Cmce)", "change_of_net_moment_muB": 1.0}, "ground_state": {"method": "r²SCAN", "program": "dft", "energy_above_hull_meV_per_atom": 20, "magnetic_order": "none"}, "notes_on_the_results": {"notes": ["Of the sites that DFT relaxed, the cheapest is Ga1.", "Relaxing moves the nearest atoms: 6 O by between 0.25 Å inwards and 0.24 Å outwards. That counts only the distance from the site, and the whole move is up to 0.85 Å. The distances that shorten by 0.4 Å or more, to under 3.6 Å, are 1 O–O from 2.92 to 1.32 Å, 2 In–O from 3.49 to 2.98 Å, 2 In–O from 4.12 to 3.33 Å, 1 O–O from 3.26 to 2.80 Å, 1 O–O from 3.64 to 3.10 Å and 1 O–O from 4.34 to 3.54 Å.", "The crystal's gap in r²SCAN is 2.03 eV, and the vacancy leaves 3.0 electrons in it, about 0.3 eV above the valence band, and 1.0 empty states in it, about 1.3 eV above the valence band. Further filled levels lie up to about 0.2 eV above the valence band.", "One Ga lies 6.3 Å away, about as far as the supercell reaches, yet its bond to one O, which is 4.4 Å from the defect, goes from 1.98 to 2.13 Å. So the distortion may be that of the defect and its copies together, and a lone one's may differ. A learned potential (PET-OMat) gave DFT its first guesses. It also pushed the atoms around this vacancy to look for other minima, and the lowest that it reached in that way led DFT to the form that counts. Such a search can miss a still lower one. Five further starting structures for DFT had a new bond between two of the vacancy's anions. Those gave no clearly lower form. Also relaxed: Ga2 from a pushed guess, 0.12 eV higher (its largest move is O's 1.14 Å, its shortest new contact is O–O at 1.32 Å and its highest filled level lies about 0.5 eV above the valence band); Ga1 from a starting structure with bonded anions, 0.55 eV higher (its largest move is O's 1.36 Å, its shortest new contact is O–O at 1.34 Å and its highest filled level lies about 0.4 eV above the valence band); Ga1 from its first guess, 0.71 eV higher (its largest move is O's 0.10 Å); Ga2 from a starting structure with bonded anions, 0.75 eV higher; Ga2 from its first guess, 0.99 eV higher."]}, "run_times": {"this_property": ["The learned potential PET-OMat, relaxations of a supercell with a vacancy (79 atoms, 2 defect positions): 35 s on 16 vCPUs (AMD EPYC).", "r²SCAN relaxation in a fixed cell, 19 runs (2×2×2 k-mesh): from 24 s (79 atoms, 5 steps) to 3.0 min (79 atoms, spin-polarised, 12 steps) on 16 vCPUs, summing to 25 min.", "r²SCAN single point, 28 runs (79 atoms, spin-polarised): from 20 s (2×2×2 k-mesh) to 3.1 min (3×3×3 k-mesh) on 16 vCPUs (AMD EPYC), summing to 27 min.", "r²SCAN single point, 2 runs (20 atoms): 4 s (32 k-points) and 14 s (108 k-points) on 4 vCPUs (AMD EPYC).", "Together these used 14 vCPU-hours.", "Its runs, timed or not, include those on the perfect crystal, but not any shared ones behind its element's energy."]}}